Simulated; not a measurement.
{"formula": "Sc4ZrNi5", "space_group": "P4/mmm", "property": "relaxed structure and formation energy", "method": {"name": "r²SCAN", "program": "dft", "known_error": "On alloys and other crystals with few anions or none in our tests, it missed measured formation enthalpies by 0.05 eV per atom and volumes by 1.5% on average. Its competing phases and elements may have used any of our builds. Put on one zero, their energies agreed within 0.13 meV per atom in nine of ten, but about one magnetic run in fifty ended in another state."}, "notes": ["A learned potential took the relaxation's first steps, and DFT finished it. No distortion of lower symmetry was looked for, except any that an order of spins or orbitals brings, so the crystal may be unstable against one.", "The hull is built from a list of measured and predicted phases of these elements, in the same method. Most of those were relaxed by a learned potential and then loosely by DFT, which in a few left the potential's cell as it was.", "In our tests the cohesive energies of 22 transition metals missed by 0.4 eV per atom on average, and a compound carries its elements' errors in proportion.", "The states at the Fermi level are averaged over about 0.1 eV.", "A label such as Sc1 counts that element's sites, in the structure's order.", "The formation energy is relative to hcp Sc (ferromagnetic in r²SCAN, unlike the real metal; the moments lower that metal by about 40 meV per Sc atom), ω-Zr (lower in r²SCAN than its usual form) and ferromagnetic fcc Ni.", "Our list of phases has no other structure of this formula, so none was compared."], "values": {"formation_energy_eV_per_atom": -0.436, "energy_above_hull_meV_per_atom": 28, "cohesive_energy_eV_per_atom": 4.94, "band_gap_eV": 0.0, "states_at_fermi_level_per_eV_per_atom": 0.73, "unenhanced_sommerfeld_coefficient_mJ_per_K2_per_mol_of_atoms": 1.72, "density_g_per_cm3": 5.93, "volume_Å3_per_atom": 15.8, "magnetic_order": "none", "dimensions_of_bonding": 3, "is_polar": false, "nearest_neighbours_Å": {"Zr–Ni": 2.71, "Sc–Ni": 2.72}, "neighbours": {"Sc1": "8 Ni (4 at 2.72 and 4 at 2.81 Å), 5 Sc (1 at 3.12 and 4 at 3.16 Å) and 1 Zr at 3.22 Å", "Sc2": "8 Ni at 2.73 Å and 6 Sc (1 at 3.12, 1 at 3.13 and 4 at 3.16 Å)", "Zr": "8 Ni at 2.71 Å, 4 Zr at 3.16 Å and 2 Sc at 3.22 Å", "Ni1": "8 Sc at 2.73 Å and 6 Ni (2 at 3.13 and 4 at 3.16 Å)", "Ni2": "4 Zr at 2.71 Å, 4 Sc at 2.81 Å and 6 Ni (1 at 3.05, 4 at 3.16 and 1 at 3.24 Å)", "Ni3": "8 Sc (4 at 2.72 and 4 at 2.73 Å) and 6 Ni (1 at 3.13, 4 at 3.16 and 1 at 3.24 Å)"}, "lowest_mixture_of_other_formulas": [{"formula": "ScNi", "space_group": "Pm-3m", "share_of_atoms": 0.8, "formation_energy_eV_per_atom": -0.466, "structure_is_from": "the Materials Project"}, {"formula": "ZrNi", "space_group": "Cmcm", "share_of_atoms": 0.2, "formation_energy_eV_per_atom": -0.456, "structure_is_from": "the Materials Project"}], "energy_above_that_mixture_meV_per_atom": 28}, "structure": {"cell": {"a": 3.162, "c": 15.798}, "sites": [["Sc", "2g", 0, 0, 0.2037], ["Sc", "2g", 0, 0, 0.401], ["Zr", "1a", 0, 0, 0], ["Ni", "1d", 0.5, 0.5, 0.5], ["Ni", "2h", 0.5, 0.5, 0.0964], ["Ni", "2h", 0.5, 0.5, 0.3017]], "relaxed_in": "r²SCAN", "before_relaxation": {"source": "a calculated one from the Alexandria database", "space_group": "P4/mmm", "cell": {"a": 3.161, "c": 16.124}, "sites": [["Sc", "2g", 0, 0, 0.202], ["Sc", "2g", 0, 0, 0.4007], ["Zr", "1a", 0, 0, 0], ["Ni", "1d", 0.5, 0.5, 0.5], ["Ni", "2h", 0.5, 0.5, 0.0992], ["Ni", "2h", 0.5, 0.5, 0.3017]]}}, "notes_on_the_results": {"notes": ["The relaxed crystal is itself among the listed phases, one from Alexandria.", "No lower state came from starting with parallel or opposed spins."]}, "run_times": {"relaxation_and_ground_state": ["The learned potential PET-OMat, first guess at the structure, which DFT may not use (10 atoms): 6 s on 4 vCPUs (AMD EPYC).", "r²SCAN single point, 9 runs (10 atoms): from 12 s (256 k-points, light settings) to 31 s (256 k-points, spin-polarised, light settings) on 4 vCPUs (AMD EPYC), summing to 3.4 min.", "r²SCAN single point, 2 runs (20 atoms, 128 k-points, spin-polarised, light settings): 18 to 20 s each on 16 vCPUs (AMD EPYC).", "r²SCAN relaxation (10 atoms, 288 k-points, 5 steps): 10 s on 16 vCPUs (AMD EPYC).", "r²SCAN single point with band energies (10 atoms, 324 k-points, bands at 162 k-points): 10 s on 16 vCPUs (AMD EPYC).", "Together these used 29 vCPU-minutes."]}}